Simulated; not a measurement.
{"formula": "BiTeSe", "space_group": "C2/m", "property": "band gap", "method": {"name": "HSE06, without phonons or spin–orbit coupling, but for the values that name the coupling", "program": "dft", "known_error": "In our tests on 56 compounds of Tl, Pb or Bi, HSE06 without spin–orbit coupling missed the measured gap by 0.5 eV on average, and was usually too wide."}, "notes": ["HSE06's band edges were sought on its k-mesh, at points where the ground state's bands lie at or near their edges, and where its own levels pointed to a narrower gap. So a place that symmetry doesn't fix is usually taken from those bands, and is only rough.", "The change that spin–orbit coupling makes to the gap is from HSE06 made self-consistent with it.", "The gap with the coupling is the one to compare with measurement.", "In our tests on 16 gaps under 4 eV, HSE06 with the coupling was 0.2 eV narrower than measured on average, and it can be 1 eV narrower in an ionic crystal.", "Coordinates of k are in the reciprocal axes of the conventional cell.", "The remaining notes are on the crystal's structure and ground state.", "The ground state's two gaps alone don't show whether spin–orbit coupling has inverted the bands."], "caution": "Some of these results are doubtful; see the notes after them.", "values": {"band_gap_eV": 0.68, "gap_type": "indirect", "valence_top_at": "near k = (0, 0.29, 0.5)", "conduction_bottom_at": "zone-boundary point k = (0, 0, 0.5)", "least_direct_gap_eV": 0.76, "least_direct_gap_at": "zone-boundary point k = (1, 0, −0.5)", "band_gap_with_spin_orbit_eV": 0.3, "least_direct_gap_with_spin_orbit_eV": 0.35}, "structure": {"cell": {"a": 15.95, "b": 4.333, "c": 5.95, "beta": 106.44}, "sites": [["Bi", "4i", 0.1621, 0, 0.2492], ["Te", "4i", 0.4809, 0, 0.7525], ["Se", "4i", 0.2086, 0, 0.7227]], "relaxed_in": "r²SCAN+rVV10", "starting_structure": "a calculated one from the Alexandria database"}, "ground_state": {"method": "r²SCAN+rVV10", "program": "dft", "energy_above_hull_meV_per_atom": 52, "band_gap_eV": 0.37, "band_gap_with_spin_orbit_eV": 0.22, "magnetic_order": "none"}, "notes_on_the_results": {"notes": ["In so narrow a gap the coupling may have inverted the bands, which this calculation doesn't check."]}, "run_times": {"this_property": ["HSE06 single point with band energies, 2 runs (6 atoms): 21 s (48 k-points, bands at 7 k-points) and 27 s (100 k-points, bands at 8 k-points) on 16 vCPUs (AMD EPYC).", "HSE06+SOC single point with band energies, 2 runs (6 atoms, 48 k-points): 2.3 min (bands at 4 k-points) and 2.4 min (bands at 5 k-points) on 16 vCPUs (AMD EPYC).", "Together these used 87 vCPU-minutes."]}}